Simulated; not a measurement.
{"formula": "MgAg8Ga4", "space_group": "C2/m", "property": "orbital make-up of the electronic states", "method": {"name": "r²SCAN, with Löwdin's projections of the states", "program": "our DFT code", "known_error": "In our tests on 61 crystals, our DFT code and VASP agreed within 0.05 eV on a centre and 1 point on a share nine times in ten, but another choice of orbitals often changes a share by 10 to 60% of itself, and typically moves a centre by 0.1 eV, or by 0.3 for an early metal's d and 0.7 for a metal's p."}, "notes": ["Our DFT code projects the states on free atoms' orbitals, made orthogonal by Löwdin's method, and our own script averages over energy, so counts and shares are approximate.", "A shell's centre is the mean energy of the middle 80% of its filled states, over all its element's atoms, and its marks are the means around their 10% and 90% points. Its count includes its share of the bonds, so a formally empty shell has one too.", "Energies are from the Fermi level, and states are counted down to −12 eV, or −17 for Ga 4s and Ga 4p. A shell may have gaps between its marks, so its centre is a mean and needn't be a level. Weight in a distant band can pull a mark far out, and the centre too.", "Densities of states are of both spins, and are converged to about 5%, except beside narrow peaks and in dips. Those at the Fermi level are averaged over about 0.1 eV, so beside a steep edge they take in its tail.", "The rest of the states lies in shells that aren't named, such as most elements' outer s, or in no orbital, as between the atoms. Most metals' empty p shells aren't projected on, so their neighbours' counts and shares take in part of that weight."], "values": {"filled_shells": {"Ag 4d": {"electrons_per_atom": 9.8, "centre_eV": -5.32, "lower_mark_eV": -6.4, "upper_mark_eV": -4.1}, "Ga 4s": {"electrons_per_atom": 1.4, "centre_eV": -6.36, "lower_mark_eV": -9.2, "upper_mark_eV": -1.3}, "Ga 4p": {"electrons_per_atom": 2.6, "centre_eV": -3.47, "lower_mark_eV": -7.1, "upper_mark_eV": -0.6}}, "states_at_the_fermi_level_per_eV_per_atom": 0.27, "mean_states_per_eV_per_atom_in_ranges_from_the_fermi_level": {"−1.5 to 0 eV": 0.28, "−0.3 to 0 eV": 0.26, "0 to 0.3 eV": 0.28, "0 to 1.5 eV": 0.29}, "shares_at_the_fermi_level_percent": {"Ga 4p": 51, "Ga 4s": 13, "Ag 4d": 12, "the rest": 25}, "states_at_the_fermi_level_per_eV_per_atom_of_its_element": {"Ag 4d": 0.053, "Ga 4s": 0.11, "Ga 4p": 0.45}}, "structure": {"cell": {"a": 8.965, "b": 4.126, "c": 11.954, "beta": 91.38}, "sites": [["Mg", "2a", 0, 0, 0], ["Ag", "4i", 0.0666, 0, 0.7699], ["Ag", "4i", 0.2402, 0, 0.3124], ["Ag", "4i", 0.3095, 0, 0.0776], ["Ag", "4i", 0.4515, 0, 0.6135], ["Ga", "4i", 0.1478, 0, 0.5399], ["Ga", "4i", 0.3761, 0, 0.8422]], "relaxed_in": "r²SCAN", "starting_structure": "a calculated one from the Alexandria database"}, "ground_state": {"method": "r²SCAN", "program": "our DFT code", "energy_above_hull_meV_per_atom": 38, "magnetic_order": "none"}, "notes_on_the_results": {"notes": ["Within 1.5 eV of the Fermi level the density of states, per eV and atom and averaged over about 0.1 eV, is highest (0.32) at +1.05 eV. Within 1.5 eV of the Fermi level it is lowest (0.25) at −0.20 eV."]}, "run_times": {"this_property": ["Our DFT code, r²SCAN single point with density of states (13 atoms, 300 k-points, 1,944-point k-mesh for the density of states): 72 s on 16 vCPUs (AMD EPYC)."]}}